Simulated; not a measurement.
{"formula": "Pu2C3", "space_group": "I-43d", "property": "a calculation that gave no result", "of": {"calculation": "a slab", "settings": {"faces": 3, "most_electrons": 2100, "hybrid_electrons": 1200, "states": true, "thickness": 12, "hybrid": false}, "face": "(1 1 0)", "cut": "1 of 2"}, "method": {"name": "a slab, for the crystal as relaxed in r²SCAN", "program": "dft"}, "notes": ["The remaining notes are on the crystal's structure and ground state.", "A partly filled 5f shell has several states in r²SCAN, and a calculation can end in one that is up to 0.1 eV per atom above the lowest, with another gap and another ranking of the magnetic orders. In our tests, r²SCAN's volumes for metals with moments on plutonium ran from 6% too small to 10% too large.", "The ground state's moments on plutonium are the spins alone, without the orbital moments that spin–orbit coupling brings. The real moments on plutonium, and their order, may be quite different, and in many such metals they vanish.", "DFT can miss strong correlation in the 5f bands of plutonium, so the real states at the Fermi level may be quite different.", "r²SCAN can give a metal moments that are too large, or that the real one lacks, and can choose the wrong order."], "caution": "The crystal's structure or ground state is in some doubt; see the notes after the results.", "structure": {"cell": {"a": 8.29}, "sites": [["Pu", "16c", 0.0519, 0.0519, 0.0519], ["C", "24d", 0.2937, 0, 0.25]], "relaxed_in": "r²SCAN", "starting_structure": "a measured one from the Crystallography Open Database"}, "ground_state": {"method": "r²SCAN", "program": "dft", "energy_above_hull_meV_per_atom": 0, "magnetic_order": "antiferromagnetic"}, "notes_on_the_results": {"notes": ["The slab of (1 1 0) gave no values. A run needed more time or memory than it was given.", "The remaining notes are on the crystal's structure and ground state.", "Its volume ends 6% larger than in the measured structure from which it began, which is beyond the usual error."]}, "run_times": {"this_calculation": ["The learned potential PET-OMat, first guess at the structure, which DFT may not use (20 atoms): 16 s on 4 vCPUs (AMD EPYC).", "The learned potential PET-OMat, screening and relaxations of candidate slabs, 4 runs: from 2.4 min (at most 96 atoms, 1 face) to 7.6 min (at most 96 atoms, 4 faces) on 16 vCPUs (AMD EPYC), summing to 18 min.", "r²SCAN relaxation in a fixed cell, with its SCF unconverged, 3 runs (spin-polarised, cell with vacuum): from 25 min (40 atoms, 36 k-points) to 3.2 h (80 atoms, 18 k-points) on 16 vCPUs (AMD EPYC), summing to 5.2 h.", "r²SCAN relaxation in a fixed cell, with its SCF unconverged, 4 runs (80 atoms, 24 k-points, spin-polarised, cell with vacuum): 45 to 91 min each on 32 vCPUs, summing to 4.4 h.", "r²SCAN relaxation in a fixed cell, unfinished (40 atoms, 36 k-points, spin-polarised, cell with vacuum): 5.0 h on 32 vCPUs (AMD EPYC).", "r²SCAN relaxation in a fixed cell, out of memory, 3 runs (80 atoms, spin-polarised, cell with vacuum): from 3 s (18 k-points) to 3 s (24 k-points) on 32 vCPUs (AMD EPYC), summing to 9 s.", "r²SCAN relaxation in a fixed cell, 2 runs (60 atoms, 25 k-points, spin-polarised, cell with vacuum): 89 min (6 steps) and 3.2 h (11 steps) on 16 vCPUs (AMD EPYC).", "r²SCAN single point, 2 runs (60 atoms, 49 k-points, spin-polarised, cell with vacuum): 43 to 84 min each on 32 vCPUs.", "r²SCAN single point (20 atoms, 784 k-points, spin-polarised): 18 min on 16 vCPUs (AMD EPYC).", "r²SCAN single point, with its SCF unconverged (60 atoms, 49 k-points, spin-polarised, cell with vacuum): 67 min on 16 vCPUs (AMD EPYC).", "Together these used 553 vCPU-hours."]}}